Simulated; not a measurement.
{"formula": "GdCoGa2", "space_group": "Cmmm", "property": "Bader charges", "method": {"name": "r²SCAN, with Bader's analysis of the density", "program": "our DFT code", "known_error": "In our tests on over 100 crystals, our DFT code's and VASP's mean charges of an element differed by 0.01 e in the median, and by about 0.3 e at most, in perchlorates, where our DFT code's match a calculation with all the electrons."}, "notes": ["Sites are numbered by element in the order of the structure's list, and are given only where an element's atoms differ by 0.05 e or more.", "A Bader charge is not an oxidation state: in a salt it's usually smaller, and in an alloy it also counts how the atoms share the space.", "Our own script averages the atoms' charges, and gives any maximum of the density on a bond between two like atoms of a non-metal or metalloid to those atoms.", "Electrons between the atoms, as in an electride, count as an atom's unless the density has a maximum there.", "The remaining notes are on the crystal's structure and ground state.", "r²SCAN puts the magnetic metals Cr, Fe and Co too low in energy beside many of their compounds, so one that has been made can seem unstable, most of all where that element is among its competing phases.", "r²SCAN can give a metal moments that are too large, or that the real one lacks, and can choose the wrong order."], "caution": "The crystal's structure or ground state is in some doubt; see the notes after the results.", "structure": {"cell": {"a": 4.09, "b": 17.634, "c": 4.046}, "sites": [["Gd", "4i", 0, 0.3558, 0], ["Co", "4j", 0, 0.0731, 0.5], ["Ga", "2a", 0, 0, 0], ["Ga", "2c", 0.5, 0, 0.5], ["Ga", "4j", 0, 0.2085, 0.5]], "relaxed_in": "r²SCAN", "starting_structure": "a calculated one from the Materials Project"}, "values": {"mean_charges_e": {"Gd": 1.56, "Co": -0.63, "Ga": -0.47}, "charges_of_unlike_sites_e": {"Ga1": -0.16, "Ga2": -0.17, "Ga3": -0.76}, "mean_basin_volumes_Å3": {"Gd": 18.2, "Co": 15.8, "Ga": 19.5}}, "ground_state": {"method": "r²SCAN", "program": "our DFT code", "energy_above_hull_meV_per_atom": 49, "magnetic_order": "antiferromagnetic"}, "notes_on_the_results": {"notes": ["The remaining notes are on the crystal's structure and ground state.", "In its magnetic order, a distortion strains the crystal by up to 0.2% and shifts atoms by up to 0.01 Å, which is averaged out in the structure that is given."]}, "run_times": {"this_property": ["Our DFT code, r²SCAN single point with Bader charges (16 atoms, 288 k-points, spin-polarised): 3.4 min on 16 vCPUs (AMD EPYC)."]}}